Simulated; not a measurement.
{"formula": "Ho2O3", "space_group": "C2/m", "property": "lattice thermal conductivity", "of": {"temperature_K": 600}, "method": {"name": "the phonons' Boltzmann equation with three-phonon, four-phonon and isotope scattering, and wave-like tunnelling between branches, on forces from r²SCAN", "program": "Our DFT code, phono3py 4.13 and FourPhonon 1.3, with our own scripts for the force constants", "known_error": "In our tests near 300 K, some in PBEsol, crystals that were too anharmonic for this method or had imaginary modes came out at 0.3 to 4 times the measured value."}, "notes": ["An element's sites are numbered in the order in which the structure lists them.", "Wavevectors q are in the reciprocal axes of the conventional cell.", "Our tests of these vibrations against measurement had no crystal with a partly filled 4f shell in the core.", "The remaining notes are on the crystal's structure and ground state.", "A real form can lie above another if it is made at high pressure or temperature. DFT can also misrank two forms, as r²SCAN puts rutile above anatase, and hcp Co above bcc.", "Ho is calculated as trivalent, with its 4f electrons held in the core, so their moment and levels are left out. Its PAW file is pslibrary's, regenerated with an added f projector that was set by agreement with VASP.", "The gap in r²SCAN is usually too narrow, but the 4f levels that are left out, above all Pr's and Tb's, can really lie inside a wide gap, and make the real one narrower still."], "caution": "Some of these results are doubtful; see the notes after them.", "values": {"conductivity_W_per_m_K": null}, "structure": {"cell": {"a": 13.844, "b": 3.458, "c": 8.539, "beta": 100.11}, "sites": [["Ho", "4i", 0.1351, 0, 0.4868], ["Ho", "4i", 0.1908, 0, 0.1373], ["Ho", "4i", 0.4671, 0, 0.1866], ["O", "2a", 0, 0, 0], ["O", "4i", 0.029, 0, 0.6565], ["O", "4i", 0.2935, 0, 0.3767], ["O", "4i", 0.3253, 0, 0.0303], ["O", "4i", 0.3722, 0, 0.7178]], "relaxed_in": "r²SCAN", "starting_structure": "a calculated one from the Materials Project"}, "ground_state": {"method": "r²SCAN", "program": "our DFT code", "energy_above_hull_meV_per_atom": 31, "magnetic_order_without_4f_moments": "none"}, "notes_on_the_results": {"notes": ["The conductivity isn't settled, since at 600 K the calculated widths of its phonons are on average 8.0% of their frequencies, and we trust this perturbation theory only up to 8%. The fitted force constants give no imaginary phonon.", "The solution itself came to 2.34 W/(m K), as a mean over directions. That and the figures below may be far off, and count as no values. In our tests, crystals that were too anharmonic mostly came out at 0.4 to 0.9 times their measured conductivities, but CuI at 4 times. The force constants were fitted to the forces in 92 randomly displaced supercells, with Born charges found by perturbation theory in our DFT code with r²SCAN.", "By direction, the solution came to 2.27 W/(m K) along a, 2.59 along b and 2.15 along c.", "The heat capacity is 2.92 MJ/(m³ K). In displacements as large as classical thermal motion's, the cubic forces are 21% of the harmonic ones. The strongest bonds set that figure, which says little of a loosely held atom. Over all the modes, most of which carry little heat, the phonons' widths are on average 8.0% of their frequencies. Four-phonon collisions make 18% of the scattering of those that carry the heat.", "Half of the heat is carried by phonons below 52 cm⁻¹, and nine tenths below 191, in a spectrum that reaches 638. Half is carried by free paths of over 14 nm, in modes that hold 0.53% of the heat capacity. Half is carried by phonons that are faster than 2.7 km/s, and half by those that live longer than 4.0 ps. These medians follow whichever modes still carry the heat, so more scattering can raise them.", "By frequency, in steps of 50 cm⁻¹ from zero, the shares of the heat are 45, 26, 12, 7, 2, 1, 1, 1 and 1%, with 4% above 450. By branch, counted from the lowest at each wavevector, the first 6 carry 14, 27, 21, 3, 2 and 3%, and the other 39 together 30%.", "These are the 8 modes with the largest shares of the heat on this mesh of 450 wavevectors, each with its number of equivalent wavevectors, its frequency, speed and lifetime, and their joint share: branch 2 at q = (1/3, 0, 0), ×2, 27 cm⁻¹, 3.1 km/s, 54 ps, 5.8%; branch 3 at q = (0, 0, 1/5), ×2, 46 cm⁻¹, 5.7 km/s, 15 ps, 5.1%; branch 3 at q = (0, 1/15, 0), ×2, 36 cm⁻¹, 5.5 km/s, 18 ps, 4.1%; branch 2 at q = (0, 1/15, 1/5), ×4, 33 cm⁻¹, 3.3 km/s, 15 ps, 2.8%; branch 2 at q = (0, 1/15, 0), ×2, 21 cm⁻¹, 3.2 km/s, 33 ps, 2.6%; branch 3 at q = (1/3, 1/15, 0), ×4, 57 cm⁻¹, 5.2 km/s, 5.1 ps, 2.4%; branch 3 at q = (0, 1/15, 1/5), ×4, 52 cm⁻¹, 5.0 km/s, 5.4 ps, 2.3%; branch 2 at q = (0, 0, 1/5), ×2, 23 cm⁻¹, 3.0 km/s, 23 ps, 2.2%. The modes nearest Γ also stand for the longer waves that the mesh misses, so their shares, and those of the lowest frequencies, depend on the mesh. The four-phonon rates are sampled at random, so the lifetime and share of a mode that is scattered mostly that way can be far off.", "It would be 19% higher without four-phonon scattering, the same with one isotope of each element, and the same by relaxation times. Tunnelling between modes gives 28% of it, or 0.64 W/(m K), which is left out of the shares of the heat above. Our own correction for the longest sound waves, which phono3py's mesh samples poorly, gives 12% of the conductivity. In grains of 100 nm, whose walls scatter every phonon, it is 1.97 W/(m K), or 84% as much. That includes 0.64 W/(m K) of tunnelling, which was calculated again with the walls' scattering added to the modes' widths. Of the heat in those grains, tunnelling aside, half is carried below 69 cm⁻¹ and nine tenths below 258, and the lowest three branches carry 52%. With tunnelling, the conductivity within such a grain is 1.84 W/(m K) along a, 2.25 along b and 1.80 along c. Tunnelling isn't calculated again for the mean values without four-phonon scattering and with one isotope of each element, but is held at 0.64 W/(m K).", "By the fitted force constants, the lowest optical mode at Γ is 69 cm⁻¹, moving the atoms mostly along b, with 94% of its kinetic energy on Ho (93% on Ho3); and the lowest mode of the waves that double the cell, at q = (0, 0, 1/2), is 40 cm⁻¹, moving the atoms mostly along b, with 92% of its kinetic energy on Ho (48% on Ho1 and 42% on Ho3). Under 40 cm⁻¹ the fit can be off by tens of cm⁻¹, and can hide a weak instability. A mode can be low because its atoms are heavy, so these shares needn't show which atom is held most loosely.", "At 600 K its phonons are strongly damped. Heat then also shifts their frequencies, which is left out, and can change the value by a third or more. The 4f levels of Ho, which scatter phonons and hold heat in a real crystal, are left out.", "A separate calculation of its harmonic spectrum, by frozen waves, found no imaginary mode at its own wavevectors.", "The remaining notes are on the crystal's structure and ground state.", "The crystal lies 31 meV per atom above another structure of this formula, a measured one (COD 2101512) in space group Ia-3."]}, "run_times": {"this_property": ["Drawing of randomly displaced supercells: 1 s on 4 vCPUs (AMD EPYC).", "Our DFT code, r²SCAN single point, 68 runs: from 6 s (75 atoms, 4 k-points) to 29 s (75 atoms, 8 k-points) on 16 vCPUs, summing to 15 min.", "Our DFT code, r²SCAN single point, 28 runs: from 22 s (60 atoms, 4 k-points) to 40 s (45 atoms, 2×2×2 k-mesh) on 4 vCPUs (Intel Xeon), summing to 14 min.", "Our DFT code, r²SCAN DFPT permittivity and Born charges with their ground state (15 atoms, 60 k-points, 80-point k-mesh for the field's response in a reduced basis, 192-point k-mesh for the sum of the electric susceptibility): 2.2 min on 16 vCPUs (Intel Xeon).", "phono3py and FourPhonon, phonon Boltzmann transport with three-phonon scattering and randomly sampled four-phonon processes, after a fit of force constants to given forces (15 atoms, 450 three-phonon q-points): 4.3 min on 16 vCPUs (Intel Xeon).", "Together these used 6.6 vCPU-hours."]}}